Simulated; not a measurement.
{"formula": "Y2SiO4S", "space_group": "Pbcm", "property": "large polarons", "method": {"name": "r²SCAN, by Fröhlich's model and Feynman's solution of it, from the band masses, the Born charges and the vibrations at Γ", "program": "dft", "known_error": "In our tests on six simple semiconductors and halides, the electrons' coupling lay within 20% of the value that follows from measurements in five (listed by Devreese, arXiv:cond-mat/0004497) and was half of it in CuCl (whose measured phonon we took from memory), and holes, edges of d or f bands and compounds of Pb, Bi or Po weren't tested."}, "notes": ["Masses are in electron masses, at the polar phonons' energy from each band edge, and α is the Fröhlich coupling. The model leaves out short-range forces, which can trap a carrier whatever its α.", "Here k is in the reciprocal vectors of the cell that is given.", "The remaining notes are on the crystal's structure and ground state.", "The gap in r²SCAN is typically 20 to 30% too narrow, by our tests."], "caution": "Some of these results are doubtful; see the notes after them.", "structure": {"cell": {"a": 6.061, "b": 6.916, "c": 10.669}, "sites": [["Y", "4c", 0.1141, 0.25, 0], ["Y", "4d", 0.348, 0.529, 0.25], ["Si", "4c", 0.6192, 0.25, 0], ["O", "8e", 0.2184, 0.5679, 0.0289], ["O", "8e", 0.4575, 0.2383, 0.6218], ["S", "4d", 0.0353, 0.8278, 0.25]], "relaxed_in": "r²SCAN", "starting_structure": "a guess, made by putting other elements into another crystal's structure, and relaxing or resizing it with learned potentials"}, "values": {"electron_frohlich_coupling": null, "electron_polaron_binding_meV": null, "electron_polaron_mass_m_e": null, "hole_frohlich_coupling": 3.45, "hole_polaron_binding_meV": 194, "hole_polaron_mass_m_e": null, "mean_longitudinal_polar_phonon_meV": 53}, "ground_state": {"method": "r²SCAN", "program": "dft", "energy_above_hull_meV_per_atom": 0, "magnetic_order": "none"}, "notes_on_the_results": {"notes": ["ε∞ is 4.28 and ε₀ is 15.8, and 1/ε∞ − 1/ε₀, as a mean over directions, is 0.170. The longitudinal polar modes that screen most lie between 30 and 122 meV. One mean stands for them only roughly.", "Electrons, at Γ: the conductivity mass is 0.63, and α uses ⟨√m⟩² = 0.73. Summed over the polar modes, α is 2.42, and with a mean phonon of 53 meV the length √(ħ/2mω) is 9.9 Å. The polaron is bound by 133 meV, and its mass is 1.2. With the band's anisotropy, the coupling is taken to add to the polaron's mass as α = 2.91 would in a round band. By direction and band, the masses run from about 0.31 to 1.6 or more, so one mass stands for them only roughly. None of these numbers for the electrons counts as a value, since in r²SCAN another valley at a point near k = (0.5, 0, 0), or a flat stretch of the band, lies within 0.05 eV of their edge, and the model leaves that out.", "Holes, at the zone-boundary point k = (0.5, 0, 0): the conductivity mass is 0.89, and α uses ⟨√m⟩² = 1.5. Summed over the polar modes, α is 3.45, and with a mean phonon of 54 meV the length √(ħ/2mω) is 6.9 Å. The polaron is bound by 194 meV, and its mass is 5.0. With the band's anisotropy, the coupling is taken to add to the polaron's mass as α = 5.70 would in a round band. By direction and band, the masses run from about 0.32 to 8.3 or more, so one mass stands for them only roughly. The polaron's mass counts as no value, since at so strong a coupling it rises steeply with any error in α, and the carrier may trap itself. At 0.52 Å⁻¹ from this edge the band is still within 0.04 eV of it, where even the heaviest fitted mass would put it 0.12 eV away. So the band is flatter along that way than the model takes it to be, or has another valley there, and these carriers' values are rough."]}, "run_times": {"this_property": ["r²SCAN DFPT Γ-point phonons, permittivity and Born charges with their ground state (32 atoms, 24 k-points, further k-points of its own for the field's response): 2.1 min on 16 vCPUs (AMD EPYC).", "r²SCAN single point with band energies, 5 runs (32 atoms, 24 k-points): from 8 s (bands at 14 k-points) to 21 s (bands at 56 k-points) on 16 vCPUs, summing to 64 s.", "Together these used 50 vCPU-minutes."]}}